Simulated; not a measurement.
{"formula": "Ca2Ni4Ge3As", "space_group": "P4mm", "property": "electric field gradients and quadrupole couplings", "method": {"name": "r²SCAN", "program": "our DFT code", "known_error": "In our tests on 74 crystals, 83 quadrupole couplings of various elements lay typically 10% from the measured ones, and within 25% four times in five, though small ones can be far off."}, "notes": ["The gradients are for atoms at rest. Vzz is the tensor's principal value of largest size. A coupling is the size of eQVzz/h, for the isotope's tabulated quadrupole moment Q (Stone, IAEA, INDC(NDS)-0833, 2021). A site's number counts its element's sites in the structure's order."], "caution": "Some of these results are doubtful; see the notes after them.", "values": {"sites": {"Ca1": {"Vzz_1e21_V_per_m2": -0.76, "asymmetry": 0.0, "isotope": "43Ca", "quadrupole_coupling_size_MHz": 0.75, "highest_NQR_line_MHz": 0.161}, "Ca2": {"Vzz_1e21_V_per_m2": -0.62, "asymmetry": 0.0, "isotope": "43Ca", "quadrupole_coupling_size_MHz": 0.616, "highest_NQR_line_MHz": 0.132}, "Ni1": {"Vzz_1e21_V_per_m2": 0.88, "asymmetry": 0.92, "isotope": "61Ni", "quadrupole_coupling_size_MHz": 3.44, "highest_NQR_line_MHz": 1.95}, "Ni2": {"Vzz_1e21_V_per_m2": 0.12, "asymmetry": 0.44, "isotope": "61Ni", "quadrupole_coupling_size_MHz": 0.462, "highest_NQR_line_MHz": 0.238}, "Ge1": {"Vzz_1e21_V_per_m2": 6.65, "asymmetry": 0.0, "isotope": "73Ge", "quadrupole_coupling_size_MHz": 31.5, "highest_NQR_line_MHz": 5.25}, "Ge2": {"Vzz_1e21_V_per_m2": 7.5, "asymmetry": 0.0, "isotope": "73Ge", "quadrupole_coupling_size_MHz": 35.6, "highest_NQR_line_MHz": 5.93}, "Ge3": {"Vzz_1e21_V_per_m2": 11.6, "asymmetry": 0.0, "isotope": "73Ge", "quadrupole_coupling_size_MHz": 55.1, "highest_NQR_line_MHz": 9.18}, "As": {"Vzz_1e21_V_per_m2": 11.9, "asymmetry": 0.0, "Vzz_axis": "along c", "isotope": "75As", "quadrupole_coupling_size_MHz": 89.6, "highest_NQR_line_MHz": 44.8}}}, "structure": {"cell": {"a": 4.052, "c": 9.949}, "sites": [["Ca", "1a", 0, 0, 0], ["Ca", "1b", 0.5, 0.5, 0.4983], ["Ni", "2c", 0.5, 0, 0.2482], ["Ni", "2c", 0.5, 0, 0.7494], ["Ge", "1a", 0, 0, 0.3683], ["Ge", "1a", 0, 0, 0.6312], ["Ge", "1b", 0.5, 0.5, 0.8649], ["As", "1b", 0.5, 0.5, 0.1295]], "relaxed_in": "r²SCAN", "starting_structure": "a calculated one, made by putting other elements into a structure from the Materials Project or the Crystallography Open Database and relaxing it with the learned potential PET-OMat"}, "ground_state": {"method": "r²SCAN", "program": "our DFT code", "energy_above_hull_meV_per_atom": 13, "magnetic_order": "none"}, "notes_on_the_results": {"notes": ["By Löwdin's projections, As's p orbital along the axis of Vzz holds 1.14 electrons, and the two across it 1.37 each on average. These counts move charge from anions to cations, so they compare only between sites with like neighbours, and to about 0.03 electron. In our tests such counts followed large changes of a gradient, but not always those of about 10%.", "The gradient at Ni1 and Ni2 is less sure than the known error says. In our repeats of gradients over 0.3 × 10²¹ V/m² that passed our other checks, our DFT code's and VASP's sizes differed by over a quarter at 17 of 48 sites of Ni and 12 of 44 of Ir, against 4% of all others.", "At Ca1, Ca2, Ni1, Ni2, Ge1, Ge2 and Ge3, a coarser mesh of k-points may change the gradient by up to a quarter, or by 0.04 × 10²¹ V/m² where it is small.", "Where the asymmetry is near 1, Vzz's sign and axis say little."]}, "run_times": {"this_property": ["Our DFT code, r²SCAN single point with electric field gradients (10 atoms, 2,352 k-points): 36 s on 16 vCPUs (AMD EPYC).", "Our DFT code, r²SCAN single point with electric field gradients (10 atoms, 1,152 k-points): 85 s on 4 vCPUs (AMD EPYC).", "Our DFT code, r²SCAN single point (10 atoms, 576 k-points): 64 s on 4 vCPUs (AMD EPYC).", "Together these used 20 vCPU-minutes."]}}